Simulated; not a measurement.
{"material": "amorphous SiO₂/largely crystalline HfO₂ with an oxide layer of 50% P and 50% Yb, at 3.6×10¹⁴ cations/cm²", "family": "thinner and thicker dipole layers between amorphous silica and largely crystalline hafnia", "design": {"dopant": "P", "codopant": "Yb", "share": 50, "cations": 4}, "added_cations_1e14_per_cm2": {"P": 1.81, "Yb": 1.81}, "method": "Learned potentials made this structure. NEP89 quenched the two films, and PET-MAD relaxed them, and then, with every mass set to 25 u, melted the middle of the stack at 5000 K, held it at 3200 K for 4.5 ps, cooled it to 1400 K in 9 ps and then to 100 K, and relaxed it. r²SCAN in VASP at 420 eV (PAW, Γ point, dipole correction) then relaxed it for up to 12 steps, towards 0.12 eV/Å. Atoms tagged 0 stayed where the potentials put them, and those tagged 2 moved as one body. A threshold shift is the vacuum step of a blank, which is the same stack with a layer of HfO₂, less this stack's. The learned potential is poor for open 4f shells, so it melted Lu in place of Yb, and only the DFT relaxation tells the two apart. There Yb is trivalent, with its 4f electrons held in the core, so their levels are left out of the gap. In trials with P alone, at eight cations a cell, no chain of bonds joined the silica to the hafnia in 3 of 16 cells. The shift of such a cell is that of two separate faces with the oxide between them, and not of a bonded gate stack. Our DFT code has no PAW file of Eu, Gd or Yb with 4f in the core, so VASP calculated these cells. The undoped ones are our DFT code's. The blank's layer has as many cations as this one. What HSE06 adds to the blank is taken from a blank with eight. No cell was tested for whether bonds still join the silica to the hafnia.", "check_against_measurements": "At this dose the method failed its check. With La, Al and Y, mean shifts from the blank were 0.165 V off, where predicting no shift gives 0.166, though the three came out in the measured order. From the stack with no layer, which wasn't the check's zero, they were 0.05 V off. The measured values were interpolated or scaled from other doses, and the other elements and quantities are unchecked at this one. No measured shift was compared for P. No measured shift was compared for Yb.", "limits": "There is no silicon channel, gate metal or fixed charge, and the layer was put at the interface by hand. The potentials have no explicit long-range electrostatics. PET-MAD's energies favour large dipoles more than r²SCAN's do, so it probably exaggerates differences between layers. The slab's free faces can set its gap. The melt's height is fixed by an assumed volume for each oxide, which the added thickness mostly repeats.", "note": "This is one small glass. Its step scatters from glass to glass by 0.6 to 1.2 V, depending on the layer, so only the mean of many is a prediction. A state's shares are of its weight inside VASP's PAW spheres, and another division would give other shares.", "zero_of_the_shifts": "The blank only adds HfO₂ to HfO₂, which should shift nothing, yet its vacuum step lies 0.21 ± 0.05 V from that of the stack with no layer, for an unknown cause. So the zero of these shifts is unsure by about that much, and those from the blank were mostly more negative than the measured ones. This layer's mean shift is negative from the blank and positive from the stack with no layer, so the calculation doesn't show which way it moves a threshold.", "threshold_shift_of_all_cells_V": {"mean": -0.205, "standard_error": 0.078, "cells": 126, "mean_from_the_stack_with_no_layer": 0.014}, "left_out_of_the_mean_because": "the gap was under 0.2 eV", "r2SCAN": {"vacuum_step_hafnia_less_silica_eV": -0.398, "slab_gap_eV": 0.072, "highest_filled_state_shares": {"Si": 0.0, "O": 0.95, "Hf": 0.0, "P": 0.0, "Yb": 0.04}, "lowest_empty_state_shares": {"Si": 0.47, "O": 0.52, "Hf": 0.0, "P": 0.0, "Yb": 0.0}, "threshold_shift_V": -0.754, "largest_force_left_eV_per_angstrom": 0.55, "dopants": {"P": {"effective_coordination_number": 3.89, "oxygen_bond_angstrom": 1.526, "share_of_its_oxygens_on_Si": 0.25, "share_of_its_oxygens_on_Hf": 0.5}, "Yb": {"effective_coordination_number": 4.83, "oxygen_bond_angstrom": 2.139, "share_of_its_oxygens_on_Si": 0.82, "share_of_its_oxygens_on_Hf": 0.18}}, "Si_O_Si_bridges": 41, "oxygens_on_one_Si": 13, "O_O_bonds": 0}, "structure_from_the_learned_potentials": {"cell_angstrom": [10.5, 10.5, 28.0], "elements": "Si O O O O Si O Si O O O O O O O O Si O O O O Si Si O Si Si Si Si O O O O O O O O O Si O O O Si Si O O O Si O Si Si Si Si O O Si O O O O O O O Si Si O O Si Si O Si O O Hf O O O Hf O O Hf O Hf Hf Hf O O O Hf Hf Hf O O O O O O O O O O O Hf O Hf Hf O O O Hf Hf O Hf O Hf O O O O O Hf Hf O O O O O Hf O O O O Hf Hf O Hf O O O O O O O Hf Hf P O O Yb O O O O Yb O P O", "tags": "111110011001101000000000011101110111111111001001100110110110101100000001212111111121211212121212122122221121111111212222212221112212211122221222111111111111", "positions_angstrom": [[2.506, 9.674, 10.883], [5.543, 4.34, 11.317], [7.656, 2.087, 15.207], [2.255, 8.135, 10.499], [3.845, 10.369, 10.267], [8.188, 0.898, 6.76], [1.486, 5.811, 5.111], [3.708, 2.655, 14.041], [10.371, 7.821, 14.034], [5.612, 6.841, 7.108], [10.018, 4.666, 8.371], [8.17, 4.242, 10.902], [6.857, 4.317, 17.369], [2.063, 1.444, 7.731], [1.226, 6.466, 12.31], [3.98, 1.221, 5.783], [5.26, 0.381, 6.354], [0.76, 6.857, 7.427], [5.217, 0.581, 7.954], [10.128, 4.132, 5.864], [8.543, 2.496, 7.087], [6.962, 6.324, 7.906], [1.515, 7.2, 6.021], [6.756, 0.891, 5.948], [4.861, 9.972, 9.062], [2.082, 6.567, 10.958], [8.755, 4.034, 12.417], [6.851, 2.36, 13.801], [9.312, 0.175, 5.786], [4.796, 5.982, 13.346], [7.045, 6.582, 11.407], [5.972, 6.225, 15.933], [3.102, 7.544, 6.234], [8.871, 9.726, 13.117], [3.461, 5.804, 11.124], [3.162, 1.203, 13.481], [6.181, 9.349, 9.63], [0.117, 4.452, 15.856], [1.324, 0.121, 10.112], [9.377, 5.472, 12.926], [6.503, 5.419, 9.139], [4.343, 4.97, 12.228], [1.259, 4.335, 5.825], [4.125, 8.691, 8.369], [1.358, 5.805, 9.733], [7.865, 5.227, 7.041], [2.407, 1.551, 6.101], [6.301, 9.343, 12.345], [0.124, 6.321, 13.475], [0.943, 5.465, 8.248], [9.067, 4.085, 7.12], [7.704, 9.212, 9.174], [7.398, 1.214, 12.709], [0.387, 9.993, 7.65], [7.636, 10.132, 12.114], [0.682, 5.496, 14.778], [1.448, 0.438, 5.405], [8.36, 9.758, 10.599], [3.456, 3.743, 12.875], [7.754, 7.709, 8.339], [9.727, 2.802, 12.673], [8.077, 10.421, 8.105], [6.822, 5.173, 10.721], [9.018, 8.664, 14.385], [0.643, 8.482, 5.468], [5.111, 9.277, 6.029], [0.287, 9.986, 6.027], [4.492, 8.036, 6.912], [2.027, 2.975, 5.367], [0.948, 0.635, 8.652], [1.867, 4.512, 7.328], [5.102, 8.422, 14.819], [8.578, 9.71, 21.35], [3.799, 4.537, 17.441], [4.697, 9.703, 22.836], [3.702, 2.658, 19.201], [10.447, 1.059, 18.764], [6.405, 8.278, 17.048], [9.079, 1.016, 17.346], [2.489, 6.178, 17.672], [8.808, 6.024, 19.204], [5.124, 8.041, 18.891], [0.743, 0.948, 22.447], [2.393, 9.856, 17.26], [7.463, 0.961, 21.067], [9.365, 4.985, 16.843], [1.5, 7.919, 17.261], [5.995, 0.956, 22.461], [7.646, 6.211, 17.346], [3.335, 6.194, 21.356], [3.635, 9.562, 19.044], [1.888, 9.696, 22.875], [6.179, 6.277, 18.812], [4.697, 6.197, 22.838], [3.614, 6.385, 19.284], [1.89, 6.193, 22.875], [1.301, 1.024, 17.141], [7.142, 6.209, 22.889], [1.892, 2.694, 22.874], [0.938, 6.168, 19.026], [4.747, 4.453, 20.873], [0.745, 7.946, 22.452], [4.743, 0.951, 20.875], [0.744, 4.446, 22.45], [2.6, 2.675, 17.399], [0.968, 9.76, 18.85], [4.7, 2.705, 22.83], [1.274, 4.527, 17.07], [7.599, 2.43, 17.312], [10.424, 7.99, 18.759], [7.387, 3.808, 13.326], [5.114, 0.835, 18.766], [3.796, 0.922, 17.261], [10.235, 4.484, 18.788], [9.99, 0.96, 20.863], [6.206, 2.55, 18.91], [9.995, 7.955, 20.868], [4.748, 7.946, 20.878], [9.948, 9.71, 22.821], [5.994, 4.456, 22.463], [8.58, 6.209, 21.356], [6.261, 9.643, 19.163], [7.465, 7.958, 21.07], [7.143, 2.707, 22.883], [7.14, 9.707, 22.88], [8.963, 7.844, 17.406], [5.25, 4.365, 18.769], [6.532, 0.719, 17.226], [2.216, 0.946, 21.059], [9.949, 6.204, 22.829], [8.895, 2.852, 19.077], [8.578, 2.71, 21.352], [3.333, 9.697, 21.357], [8.98, 9.709, 19.198], [7.976, 9.746, 17.412], [4.098, 7.609, 16.994], [9.992, 4.458, 20.867], [2.221, 7.944, 21.066], [7.465, 4.463, 21.072], [2.217, 4.445, 21.061], [0.993, 2.814, 18.905], [9.951, 2.706, 22.823], [5.996, 7.953, 22.465], [3.333, 2.698, 21.352], [2.262, 0.001, 13.826], [2.63, 9.797, 15.124], [0.821, 0.374, 13.832], [6.301, 7.405, 13.145], [9.013, 9.752, 15.6], [7.866, 7.578, 14.575], [2.991, 2.923, 15.436], [5.298, 2.379, 14.151], [9.597, 1.428, 14.258], [2.49, 9.634, 12.513], [5.366, 7.611, 16.015], [10.34, 2.952, 15.513]]}, "structure_after_r2SCAN": {"cell_angstrom": [10.5, 10.5, 28.0], "elements": "Si O O O O Si O Si O O O O O O O O Si O O O O Si Si O Si Si Si Si O O O O O O O O O Si O O O Si Si O O O Si O Si Si Si Si O O Si O O O O O O O Si Si O O Si Si O Si O O Hf O O O Hf O O Hf O Hf Hf Hf O O O Hf Hf Hf O O O O O O O O O O O Hf O Hf Hf O O O Hf Hf O Hf O Hf O O O O O Hf Hf O O O O O Hf O O O O Hf Hf O Hf O O O O O O O Hf Hf P O O Yb O O O O Yb O P O", "tags": "111110011001101000000000011101110111111111001001100110110110101100000001212111111121211212121212122122221121111111212222212221112212211122221222111111111111", "positions_angstrom": [[2.522, 9.636, 10.838], [5.726, 4.203, 11.208], [7.946, 2.072, 15.053], [2.336, 8.109, 10.399], [3.824, 10.375, 10.229], [8.188, 0.898, 6.76], [1.486, 5.811, 5.111], [3.967, 2.554, 13.837], [10.636, 7.716, 13.818], [5.612, 6.841, 7.108], [10.018, 4.666, 8.371], [8.351, 4.092, 10.714], [7.298, 4.195, 17.139], [2.063, 1.444, 7.731], [1.612, 6.374, 12.258], [3.98, 1.221, 5.783], [5.26, 0.381, 6.354], [0.76, 6.857, 7.427], [5.217, 0.581, 7.954], [10.128, 4.132, 5.864], [8.543, 2.496, 7.087], [6.962, 6.324, 7.906], [1.515, 7.2, 6.021], [6.756, 0.891, 5.948], [4.861, 9.972, 9.062], [2.304, 6.522, 10.841], [9.016, 3.943, 12.216], [7.114, 2.339, 13.675], [9.312, 0.175, 5.786], [4.927, 5.905, 13.15], [7.295, 6.428, 11.283], [6.354, 6.085, 15.688], [3.102, 7.544, 6.234], [9.167, 9.657, 12.921], [3.694, 5.733, 10.873], [3.539, 1.048, 13.295], [6.2, 9.365, 9.62], [0.498, 4.308, 15.683], [1.307, 0.114, 10.095], [9.708, 5.371, 12.645], [6.521, 5.357, 9.089], [4.495, 4.877, 12.037], [1.259, 4.335, 5.825], [4.125, 8.691, 8.369], [1.425, 5.786, 9.708], [7.865, 5.227, 7.041], [2.407, 1.551, 6.101], [6.57, 9.189, 12.246], [0.418, 6.205, 13.307], [0.943, 5.465, 8.248], [9.067, 4.085, 7.12], [7.716, 9.194, 9.143], [7.583, 1.119, 12.621], [0.387, 9.993, 7.65], [7.856, 10.065, 12.024], [0.955, 5.371, 14.587], [1.448, 0.438, 5.405], [8.492, 9.727, 10.485], [3.652, 3.627, 12.672], [7.754, 7.709, 8.339], [9.938, 2.665, 12.469], [8.077, 10.421, 8.105], [7.001, 5.025, 10.606], [9.282, 8.552, 14.17], [0.643, 8.482, 5.468], [5.111, 9.277, 6.029], [0.287, 9.986, 6.027], [4.492, 8.036, 6.912], [2.027, 2.975, 5.367], [0.948, 0.635, 8.652], [1.867, 4.512, 7.328], [5.418, 8.279, 14.663], [9.128, 9.549, 21.095], [4.231, 4.362, 17.208], [5.248, 9.542, 22.581], [4.216, 2.501, 18.961], [10.908, 0.896, 18.516], [6.817, 8.132, 16.809], [9.505, 0.854, 17.124], [2.95, 6.007, 17.464], [9.34, 5.915, 18.97], [5.607, 7.894, 18.667], [1.294, 0.788, 22.192], [2.839, 9.688, 17.109], [8.013, 0.8, 20.812], [9.792, 4.88, 16.673], [1.944, 7.744, 17.054], [6.545, 0.795, 22.205], [8.092, 6.076, 17.121], [3.885, 6.033, 21.101], [4.145, 9.415, 18.834], [2.439, 9.535, 22.619], [6.681, 6.144, 18.586], [5.248, 6.037, 22.582], [4.144, 6.178, 19.038], [2.44, 6.033, 22.619], [1.751, 0.852, 16.946], [7.693, 6.049, 22.633], [2.443, 2.534, 22.618], [1.448, 5.997, 18.813], [5.298, 4.293, 20.617], [1.296, 7.786, 22.196], [5.294, 0.79, 20.62], [1.295, 4.286, 22.195], [3.036, 2.508, 17.206], [1.439, 9.586, 18.64], [5.251, 2.545, 22.574], [1.697, 4.37, 16.839], [8.058, 2.313, 17.144], [10.88, 7.806, 18.509], [7.666, 3.774, 13.157], [5.586, 0.712, 18.522], [4.234, 0.77, 17.049], [10.724, 4.34, 18.579], [10.541, 0.8, 20.608], [6.691, 2.43, 18.697], [10.545, 7.794, 20.612], [5.298, 7.785, 20.623], [10.498, 9.549, 22.566], [6.544, 4.295, 22.207], [9.131, 6.049, 21.1], [6.765, 9.49, 18.901], [8.016, 7.797, 20.815], [7.694, 2.546, 22.627], [7.69, 9.546, 22.624], [9.379, 7.711, 17.174], [5.705, 4.234, 18.524], [6.981, 0.608, 17.02], [2.767, 0.785, 20.804], [10.499, 6.043, 22.574], [9.403, 2.705, 18.851], [9.129, 2.55, 21.096], [3.884, 9.536, 21.102], [9.486, 9.552, 18.967], [8.378, 9.611, 17.256], [4.519, 7.454, 16.831], [10.542, 4.297, 20.611], [2.771, 7.784, 20.811], [8.015, 4.302, 20.816], [2.767, 4.285, 20.806], [1.478, 2.662, 18.663], [10.501, 2.545, 22.568], [6.546, 7.793, 22.21], [3.883, 2.537, 21.097], [2.591, -0.071, 13.765], [3.019, 9.644, 14.981], [1.21, 0.448, 13.932], [6.517, 7.258, 13.01], [9.253, 9.632, 15.376], [8.162, 7.434, 14.328], [3.233, 2.774, 15.225], [5.562, 2.401, 13.993], [9.842, 1.289, 14.13], [2.553, 9.553, 12.446], [5.752, 7.464, 15.835], [10.598, 2.834, 15.34]]}, "run_times": ["melt and quench of 2 cells with the learned potential PET-MAD, 64 runs (156 atoms): 1,892 to 5,159 s each on 4 vCPUs (AMD EPYC, Intel Xeon).", "r²SCAN relaxation in VASP, 128 runs (156 atoms): 728 to 9,802 s each on 16 vCPUs (AMD EPYC, Intel Xeon).", "HSE06 single point in VASP, 4 runs (156 atoms): 1,035 to 1,265 s each on 16 vCPUs (AMD EPYC, Intel Xeon)."]}